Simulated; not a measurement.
{"film": "amorphous In–Ga oxide (In:Ga = 1:5)", "defect": "an oxygen vacancy", "method": "Plane-wave PAW DFT in VASP 6.6.1, with the potentials In_d, Ga_d_GW, Zn, O and H, at 450 eV, in a periodic amorphous cell of about 72 metal atoms, made self-consistent at the one k-point (¼, ¼, ¼). Each run begins with a rough one in PBEsol, which in a charged cell gives a BRMIX warning, as it starts from neutral atoms. Every run is a single point at a structure that r²SCAN relaxed in our DFT code, in a cell that a learned potential had quenched. A defect's structure is a minimum from a search about one site. It needn't be the lowest there, nor its charge the stable one. The cell has one defect for about 100 O, and a uniform background cancels any charge. Its O are matched to the perfect film's by the least movement, which also names any vacant site, and a distance from the defect is from the nearest of that site and its H. r²SCAN and LAK are meta-GGAs, and HSE06 is a screened hybrid. A shift is a core electron's binding energy, as XPS sees it, less its element's mean in the perfect cell. An initial-state shift has no hole, and is that of the depth of r²SCAN's 1s level, for the metals too. A shift with the hole comes from the cost in total energy of taking an electron from one atom's O 1s, In 3d, Ga 2p or Zn 2p shell and out of the cell, while the valence electrons relax, without spin, and the atoms and the other core electrons are held. That cost less the 1s level's depth is set against its mean over eight O, or two atoms of that metal, drawn at random from the perfect cell, and the difference is added to the initial-state shift. A defect's cell is aligned with the perfect one on the levels of the half of the atoms that lie furthest from the defect. The atoms described are any hydroxyl's O, the nearest metal to any H on metal and, where electrons are trapped, the nearby metal or pair of metals whose spheres gain most s electrons in r²SCAN. Beside an H, those must also match the metals that hold the electrons in our DFT code. If that leaves no O or no metal, the most changed one is added, which is that within 4 Å whose 1s level the defect moves most, up or down. In, Ga and Zn count as bonded to O within 2.65, 2.35 and 2.5 Å, and to H within 2.45, 2.2 and 2.25, and H to O within 1.3.", "film's_making": "The film is modelled by 8 cubic, periodic and stoichiometric cells of 180 atoms, with no surface and no hydrogen of their own. A learned potential cooled each from a melt, at 10 K/ps from 1,900 to 700 K, at no pressure. r²SCAN relaxed the cells to zero pressure, though a cube keeps a shear stress of about 1 GPa, and aged them: it put a vacancy (neutral, and +2) or a proton at each O, or a hydride beside each metal atom, relaxed, undid that and relaxed again, and kept any form that was over 0.04 eV lower with no O–O or metal–metal bond. A wider search can still find lower ones. A sputtered or ALD film isn't made so, and its structure may differ.", "known_errors": "An initial-state shift can have the wrong sign beside a defect: in our first 450 or so defects, r²SCAN's hole added 0.4 to 1.0 eV at a hydroxyl, and took 0.3 to 1.0 eV from a metal with trapped electrons, 0.2 ± 0.1 from a hydride's metal and 0.1 ± 0.2 from an O beside a vacancy. Beside a charged defect that was alone, with no free carriers, the shifts would be roughly 0.2 eV higher for each positive charge and lower for each negative one, which can be 100% of them, and that isn't added. The few drawn atoms leave the zero of the shifts with a hole unsure by about 0.04 eV, or 8% of a shift of 0.5 eV. In five defects' cells, a cutoff of 600 eV or four k-points moved r²SCAN's shifts by at most 0.01 eV, or 2% of their mean size. Between gases, such shifts were within about 5% of those of PySCF with all electrons, though each metal had only two or three gases. No larger cell was tried, and no second code has repeated a film.", "lab_check": "Against hydroxyls' measured O 1s shifts in eight crystalline hydroxides and oxyhydroxides, r²SCAN's were 14% (0.16 eV) off on average, mostly too small, which passes our bar of 25%. LAK's and HSE06's were 12% off. In amorphous InGaZnO₄, ZnGa₂O₄ and ZnAl₂O₄, seven separations of O 1s from a metal's line, less the same in that metal's own oxide, were 92% (0.23 eV) off in r²SCAN, which misses that bar, though the sources themselves scatter by 0.1 to 0.3 eV. The shifts of metal–metal bonds in GaSe and InSe had the right sign and were 33% too small, but are too few for a test. No shift at a vacancy or a hydride was checked.", "series": "XPS shifts: oxygen vacancies in amorphous In–Ga oxide (In:Ga = 1:5)", "cell": {"name": "cell 1, site 116", "atoms_with_no_defect": "In12 Ga60 O108", "side_Å": 12.97, "film's_density_g/cm³": 5.5}, "charge": "0", "metals_about_the_vacant_site_in_the_perfect_film": "Ga4", "atoms_within_4_Å_of_the_defect_or_described_below,_by_their_numbers_in_this_cell,_xyz_in_Å": "the vacant site: 0.00 0.00 0.00; Ga 28: -1.20 0.40 0.47; Ga 31: 0.31 0.28 -1.59; O 163: -0.12 0.86 1.99; Ga 41: 0.71 -2.14 -0.20; Ga 48: 1.58 0.30 1.71; O 139: 1.50 -1.18 -1.65; O 138: 1.99 -1.37 1.01; O 103: -0.58 -2.25 1.29; O 159: -1.00 -2.02 -1.42; O 95: 1.38 1.84 -1.72; O 153: -2.79 -0.63 0.63; O 83: -2.38 1.89 0.53; O 80: 2.56 1.57 0.77; O 152: -0.78 0.57 -3.08; O 125: -0.05 3.33 0.51; Ga 59: 1.69 2.99 -0.18; In 9: -2.34 -2.60 0.08; Ga 42: -2.27 1.53 -2.65; Ga 53: -1.75 3.43 -0.22; In 1: -0.47 2.89 2.53", "atoms": [{"line": "O 1s of atom 163", "is": "the most changed O within 4 Å", "neighbours_(and_how_many_O_each_metal_has)": "Ga at 1.81 Å (4 O), Ga at 1.92 Å (3 O), In at 2.12 Å (5 O)", "from_the_defect_Å": 2.17, "in_the_perfect_film": "Ga at 1.84 Å (5 O), Ga at 1.92 Å (5 O), In at 2.07 Å (5 O)", "moved_from_there_Å": 0.41, "initial-state_shift_in_r²SCAN_eV": 0.21, "of_which_the_change_from_the_perfect_film_eV": 0.7, "shift_with_the_hole_eV": {"r²SCAN": -0.02, "LAK": -0.03, "HSE06": -0.02}}, {"line": "Ga 2p of atom 28", "is": "a metal with a share of the trapped electrons", "neighbours": "O at 1.90, 1.90 and 1.92 Å; nearest metal Ga at 2.56 Å", "from_the_defect_Å": 1.35, "in_the_perfect_film": "O at 1.92, 1.94, 1.95, 1.96 and 2.03 Å; nearest metal Ga at 2.92 Å", "moved_from_there_Å": 0.98, "s_electrons_gained_in_r²SCAN": 0.15, "initial-state_shift_in_r²SCAN_eV": -0.02, "of_which_the_change_from_the_perfect_film_eV": 0.23, "shift_with_the_hole_eV": {"r²SCAN": -0.47, "LAK": -0.5, "HSE06": -0.5}}, {"line": "Ga 2p of atom 31", "is": "a metal with a share of the trapped electrons", "neighbours": "O at 1.86, 1.88 and 1.89 Å; nearest metal Ga at 2.56 Å", "from_the_defect_Å": 1.65, "in_the_perfect_film": "O at 1.82, 1.83, 1.84 and 1.89 Å; nearest metal Ga at 2.75 Å", "moved_from_there_Å": 0.32, "s_electrons_gained_in_r²SCAN": 0.07, "initial-state_shift_in_r²SCAN_eV": -0.08, "of_which_the_change_from_the_perfect_film_eV": 0.11, "shift_with_the_hole_eV": {"r²SCAN": -0.5, "LAK": -0.54, "HSE06": -0.52}}], "other_atoms_within_4_Å": {"columns": "the atom (and its neighbours), its distance from the defect in Å, its initial-state shift in r²SCAN, and the change in that from the perfect film, in eV", "rows": ["Ga 41 (5 O, was 6 O) 2.26 -0.10 0.45", "Ga 48 (4 O, was 5 O) 2.35 -0.04 0.46", "O 139 (Ga3) 2.52 -0.22 0.18", "O 138 (Ga3) 2.62 -0.25 0.45", "O 103 (InGa2) 2.66 0.08 0.07", "O 159 (InGa2) 2.67 -0.47 0.24", "O 95 (Ga3) 2.87 -0.05 -0.16", "O 153 (In2Ga, was In2Ga2) 2.93 -0.30 0.13", "O 83 (InGa2) 3.08 -0.18 0.10", "O 80 (InGa2) 3.10 0.29 0.18", "O 152 (Ga3) 3.22 0.02 -0.04", "O 125 (InGa2) 3.37 0.48 0.17", "Ga 59 (5 O) 3.44 0.12 0.07", "In 9 (5 O) 3.50 -0.27 0.00", "Ga 42 (4 O) 3.81 0.23 0.03", "Ga 53 (4 O) 3.86 0.38 0.13", "In 1 (5 O) 3.87 0.79 0.45"]}, "initial-state_shifts_in_r²SCAN_of_the_cell's_107_O": {"mean_change_from_the_perfect_film_of_the_11_within_4_Å_eV": 0.18, "greatest_eV": {"here": 0.81, "at_the_same_sites_in_the_perfect_film": 0.76}, "number_over_+0.8_eV": {"here": 1, "at_the_same_sites_in_the_perfect_film": 0}}, "mean_seconds_for_one_hole_on_16_vCPUs,_with_the_last_two_starting_from_r²SCAN's_orbitals": {"the start in PBEsol": 280, "r²SCAN": 461, "LAK": 539, "HSE06": 3281}, "run_times": ["r²SCAN ground state, with core levels and field gradients, in VASP, 2 runs (179 to 180 atoms): 590 to 817 s each on 16 vCPUs (AMD EPYC, Intel Xeon).", "single points with a core hole in r²SCAN, then LAK, then HSE06, in VASP, 3 runs (179 atoms): 3,874 to 5,688 s each on 16 vCPUs (AMD EPYC, Intel Xeon).", "LAK ground state, with core levels and field gradients, in VASP (179 atoms): 654 s on 16 vCPUs (Intel Xeon).", "HSE06 ground state, with core levels and field gradients, in VASP (179 atoms): 4,237 s on 16 vCPUs (AMD EPYC)."]}